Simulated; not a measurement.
{"formula": "RbHB2P2O9", "space_group": "P2_1/c", "property": "electric field gradients and quadrupole couplings", "method": {"name": "r²SCAN", "program": "dft", "known_error": "In our tests on 74 crystals, 83 quadrupole couplings of various elements lay typically 10% from the measured ones, and within 25% four times in five, though small ones can be far off."}, "notes": ["The gradients are for atoms at rest. Vzz is the tensor's principal value of largest size. A coupling is the size of eQVzz/h, for the isotope's tabulated quadrupole moment Q (Stone, IAEA, INDC(NDS)-0833, 2021). A site's number counts its element's sites in the structure's order.", "Our tests had no ²H. Where water or a CH₃, NH₃ or NH₄ group turns, a measured coupling is an average, and can be far smaller.", "The remaining notes are on the crystal's structure and ground state.", "The gap in r²SCAN is typically 20 to 30% too narrow, by our tests."], "caution": "Some of these results are doubtful; see the notes after them.", "structure": {"cell": {"a": 6.767, "b": 12.22, "c": 8.82, "beta": 97.46}, "sites": [["Rb", "4e", 0.2329, 0.1184, 0.1871], ["H", "4e", 0.2764, 0.5235, 0.4129], ["B", "4e", 0.1146, 0.6353, 0.9669], ["B", "4e", 0.4335, 0.6355, 0.8601], ["P", "4e", 0.2081, 0.036, 0.6797], ["P", "4e", 0.3753, 0.7103, 0.5578], ["O", "4e", 0.0971, 0.1358, 0.6046], ["O", "4e", 0.1189, 0.5721, 0.1151], ["O", "4e", 0.1568, 0.7501, 0.5131], ["O", "4e", 0.1837, 0.0358, 0.8514], ["O", "4e", 0.2422, 0.5915, 0.8683], ["O", "4e", 0.4024, 0.5987, 0.4953], ["O", "4e", 0.4282, 0.0432, 0.6567], ["O", "4e", 0.4393, 0.7155, 0.7321], ["O", "4e", 0.4893, 0.2001, 0.5018]], "relaxed_in": "r²SCAN", "starting_structure": "a calculated one from the Materials Project"}, "values": {"sites": {"Rb": {"Vzz_1e21_V_per_m2": -2.06, "asymmetry": 0.82, "isotope": "87Rb", "quadrupole_coupling_size_MHz": 6.65, "highest_NQR_line_MHz": 3.68}, "H": {"Vzz_1e21_V_per_m2": 1.4, "asymmetry": 0.22, "isotope": "2H", "quadrupole_coupling_size_MHz": 0.097, "highest_NQR_line_MHz": 0.078}, "B1": {"Vzz_1e21_V_per_m2": -0.83, "asymmetry": 0.55, "Vzz_axis": "towards a neighbouring O", "isotope": "11B", "quadrupole_coupling_size_MHz": 0.814, "highest_NQR_line_MHz": 0.427}, "B2": {"Vzz_1e21_V_per_m2": -0.85, "asymmetry": 0.3, "Vzz_axis": "towards a neighbouring O", "isotope": "11B", "quadrupole_coupling_size_MHz": 0.83, "highest_NQR_line_MHz": 0.421}, "P1": {"Vzz_1e21_V_per_m2": -1.22, "asymmetry": 0.87}, "P2": {"Vzz_1e21_V_per_m2": -3.56, "asymmetry": 0.69}, "O1": {"Vzz_1e21_V_per_m2": 11.4, "asymmetry": 0.55, "isotope": "17O", "quadrupole_coupling_size_MHz": 7.05, "highest_NQR_line_MHz": 2.01}, "O2": {"Vzz_1e21_V_per_m2": 11.9, "asymmetry": 0.22, "isotope": "17O", "quadrupole_coupling_size_MHz": 7.38, "highest_NQR_line_MHz": 2.19}, "O3": {"Vzz_1e21_V_per_m2": 11.0, "asymmetry": 0.6, "isotope": "17O", "quadrupole_coupling_size_MHz": 6.82, "highest_NQR_line_MHz": 1.93}, "O4": {"Vzz_1e21_V_per_m2": 10.4, "asymmetry": 0.81, "isotope": "17O", "quadrupole_coupling_size_MHz": 6.41, "highest_NQR_line_MHz": 1.75}, "O5": {"Vzz_1e21_V_per_m2": 10.4, "asymmetry": 0.67, "isotope": "17O", "quadrupole_coupling_size_MHz": 6.43, "highest_NQR_line_MHz": 1.8}, "O6": {"Vzz_1e21_V_per_m2": 8.68, "asymmetry": 0.27, "isotope": "17O", "quadrupole_coupling_size_MHz": 5.37, "highest_NQR_line_MHz": 1.59}, "O7": {"Vzz_1e21_V_per_m2": 12.2, "asymmetry": 0.38, "isotope": "17O", "quadrupole_coupling_size_MHz": 7.52, "highest_NQR_line_MHz": 2.2}, "O8": {"Vzz_1e21_V_per_m2": 11.8, "asymmetry": 0.3, "isotope": "17O", "quadrupole_coupling_size_MHz": 7.32, "highest_NQR_line_MHz": 2.16}, "O9": {"Vzz_1e21_V_per_m2": 10.9, "asymmetry": 0.63, "isotope": "17O", "quadrupole_coupling_size_MHz": 6.74, "highest_NQR_line_MHz": 1.9}}}, "ground_state": {"method": "r²SCAN", "program": "dft", "energy_above_hull_meV_per_atom": 0, "magnetic_order": "none"}, "notes_on_the_results": {"notes": ["By Löwdin's projections, B1's p orbital along the axis of Vzz holds 0.59 electrons, and the two across it 0.57 each on average; B2's p orbital along the axis of Vzz holds 0.60 electrons, and the two across it 0.57 each on average. These counts move charge from anions to cations, so they compare only between sites with like neighbours, and to about 0.03 electron. In our tests an imbalance of under 0.2 electron followed the gradient poorly.", "Where the asymmetry is near 1, Vzz's sign and axis say little."]}, "run_times": {"this_property": ["r²SCAN single point with electric field gradients (60 atoms, 60 k-points): 27 s on 16 vCPUs (AMD EPYC).", "r²SCAN single point (60 atoms, 60 k-points): 44 s on 16 vCPUs (AMD EPYC).", "Together these used 19 vCPU-minutes."]}}